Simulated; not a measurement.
{"formula": "Sc4SnGeN", "space_group": "Cmcm", "property": "magnetic ground state among collinear orders", "method": {"name": "r²SCAN", "program": "dft", "known_error": "On metals with no moment on V to Ni or in an f shell in our tests, it told rightly whether a magnet has a net moment or is an antiferromagnet in 4 of 7, gave moments to 7 of 18 that have no magnetic order, and made weak magnets' moments several times too large. Its competing phases and elements may have used any of our builds. Put on one zero, their energies agreed within 0.13 meV per atom in nine of ten, but about one magnetic run in fifty ended in another state."}, "notes": ["The moments are spins alone, and a site's is that within a sphere whose radius is about 0.4 of its atom's shortest bond.", "A label such as Sc1 counts that element's sites, in the structure's order.", "The values with spin–orbit coupling rest on a further run, with no atom moved and the spins started along c. All the others leave it out.", "The polarisation is averaged over about 0.1 eV."], "caution": "Some of these results are doubtful; see the notes after them.", "values": {"magnetic_order": "ferromagnetic", "kind_of_order_is_decided_in_this_method": false, "net_moment_μB_per_formula_unit": 0.7, "magnetisation_T": 0.06, "site_moments_μB": {"Sc1": 0.09, "Sc2": 0.14, "Sc3": 0.07}, "spin_polarisation_at_fermi_level_percent": 48, "with_spin_orbit": {"net_spin_moment_μB_per_formula_unit": 0.75}, "without_it_on_the_same_k_points": {"net_spin_moment_μB_per_formula_unit": 0.75}, "list_of_orders": [{"order": "parallel spins", "energy_meV_per_magnetic_atom": 0}, {"order": "no moments", "energy_meV_per_magnetic_atom": 3.0}]}, "structure": {"cell": {"a": 6.085, "b": 14.637, "c": 6.089}, "sites": [["Sc", "4c", 0, 0.0869, 0.25], ["Sc", "4c", 0, 0.4051, 0.25], ["Sc", "8d", 0.25, 0.25, 0], ["Sn", "4c", 0, 0.6035, 0.25], ["Ge", "4c", 0, 0.8886, 0.25], ["N", "4c", 0, 0.2472, 0.25]], "relaxed_in": "r²SCAN", "starting_structure": "a calculated one from the Alexandria database"}, "ground_state": {"method": "r²SCAN", "program": "dft", "energy_above_hull_meV_per_atom": 51}, "notes_on_the_results": {"notes": ["By their coarse meshes of k-points, the list's energies can be several meV off.", "The magnetic order is undecided, since the lowest states are too close to rank with confidence. One of them has no moments, and the values are for another. The pairs that N bridges at over 140° are Sc–N–Sc at 4.30 Å (178°) and 4.66 Å (180°). DFT often gives a metal weak moments that the real one lacks, so this one's may not be real.", "This is the lowest state found from eight collinear starts. The list's distances and energies, per Sc, are from rougher runs with fewer k-points, on the structure relaxed from parallel spins. With the two compared states relaxed and with the full k-points, the best other state lies 1.1 meV per Sc higher."]}}